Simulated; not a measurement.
{"formula": "GeOSe", "space_group": "C2", "property": "relaxed structure and formation energy", "method": {"name": "r²SCAN+rVV10", "program": "dft", "known_error": "On layered crystals in our tests, it missed measured formation enthalpies by 0.08 eV per atom and volumes by 1.9% on average. Its competing phases and elements may have used any of our builds. Put on one zero, their energies agreed within 0.13 meV per atom in nine of ten, but about one magnetic run in fifty ended in another state."}, "notes": ["A learned potential took the relaxation's first steps, and DFT finished it. No distortion of lower symmetry was looked for, except any that an order of spins or orbitals brings, so the crystal may be unstable against one.", "The hull is built from a list of measured and predicted phases of these elements, in the same method. Most of those were relaxed by a learned potential and then loosely by DFT, which in a few left the potential's cell as it was.", "The gap in r²SCAN+rVV10 is typically 20 to 30% too narrow, by our tests."], "caution": "Some of these results are doubtful; see the notes after them.", "values": {"formation_energy_eV_per_atom": -0.961, "energy_above_hull_meV_per_atom": 141, "cohesive_energy_eV_per_atom": 4.16, "band_gap_eV": 1.9, "gap_is_direct": false, "least_direct_gap_eV": 2.24, "density_g_per_cm3": 4.2, "volume_Å3_per_atom": 22.09, "magnetic_order": "none", "dimensions_of_bonding": 2, "is_polar": true, "nearest_neighbours_Å": {"Ge–O": 1.75, "Ge–Se": 2.36}, "neighbours": {"Ge": "2 O at 1.75 and 1.77 Å (100° apart) and 2 Se at 2.36 and 2.37 Å [GeO₂Se₂ tetrahedron, angles 99 to 121°]", "O": "2 Ge at 1.75 and 1.77 Å (131° apart)", "Se": "2 Ge at 2.36 and 2.37 Å (78° apart)"}, "shortest_distances_of_other_pairs_Å": {"Ge–Ge": 2.98}, "lowest_mixture_of_other_formulas": [{"formula": "GeO2", "space_group": "P4_2/mnm", "share_of_atoms": 0.5, "formation_energy_eV_per_atom": -1.903, "structure_is_from": "the Materials Project"}, {"formula": "GeSe2", "space_group": "I-42d", "share_of_atoms": 0.5, "formation_energy_eV_per_atom": -0.301, "structure_is_from": "the Materials Project"}], "energy_above_that_mixture_meV_per_atom": 141}, "structure": {"cell": {"a": 10.067, "b": 4.913, "c": 6.09, "beta": 118.37}, "sites": [["Ge", "4c", 0.1476, 0, 0.499], ["O", "4c", 0.1943, 0.3475, 0.4983], ["Se", "4c", 0.0964, 0.9234, 0.8353]], "relaxed_in": "r²SCAN+rVV10", "before_relaxation": {"source": "a calculated one from the Alexandria database", "space_group": "P1", "cell": {"a": 5.126, "b": 5.68, "c": 6.6, "alpha": 113.03, "beta": 90.57, "gamma": 116.81}, "sites": [["Ge", "1a", 0, 0, 0], ["Ge", "1a", 0.2963, 0.5925, 0.999], ["O", "1a", 0.0105, 0.6929, 0.0005], ["O", "1a", 0.6138, 0.8995, 0.9985], ["Se", "1a", 0.1214, 0.1178, 0.6901], ["Se", "1a", 0.3079, 0.4746, 0.3089]]}}, "notes_on_the_results": {"notes": ["The crystal's relaxation began in space group P1 with 6 atoms in the primitive cell, and ended within 0.03 Å of the higher symmetry of space group C2.", "Through its 2 O and 2 Se, Ge shares an edge with 1 Ge, and corners with 2 Ge (Ge–O–Ge 131°).", "The strongest bonds, judged by their lengths, form layers, and the shortest contact between those is Se–Se at 3.39 Å.", "The formation energy is relative to diamond Ge, O₂ molecules and trigonal Se.", "Another structure of this formula, one from Alexandria in space group P2_1/c, lies 37 meV per atom below the crystal. That structure has a formation energy of −0.998 eV per atom and 21.8 Å³ per atom, and is listed with 12 atoms in its primitive cell. On its own mesh of k-points, that structure's gap is 2.3 eV in r²SCAN+rVV10.", "No moments survive from a start with parallel spins.", "The band gap is indirect, from the zone-boundary point k = (1, 0, 0) to a point near k = (0.58, 0, −0.6). The least direct gap lies at a point near k = (0.57, 0, −0.65). Here k is in the reciprocal axes of the conventional cell."]}, "run_times": {"relaxation_and_ground_state": ["The learned potential PET-MAD, first guess at the structure, which DFT may not use (6 atoms): 10 s on 4 vCPUs (AMD EPYC).", "r²SCAN+rVV10 single point (6 atoms, 80 k-points, spin-polarised): 21 s on 4 vCPUs (AMD EPYC).", "r²SCAN+rVV10 relaxation, 3 runs (6 atoms): from 7 s (80 k-points, 2 steps) to 20 s (294 k-points, 4 steps) on 16 vCPUs (AMD EPYC), summing to 39 s.", "r²SCAN+rVV10 single point with band energies (6 atoms, 80 k-points, bands at 246 k-points): 11 s on 16 vCPUs (AMD EPYC).", "r²SCAN+rVV10 single point with band energies, 2 runs (6 atoms, 80 k-points): 12 s (bands at 23 k-points) and 13 s (bands at 15 k-points) on 4 vCPUs (AMD EPYC).", "Together these used 17 vCPU-minutes."]}}